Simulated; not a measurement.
{"formula": "La3Ni3Sn", "space_group": "P6_3/m", "property": "relaxed structure and formation energy", "method": {"name": "r²SCAN", "program": "dft", "known_error": "On alloys and other crystals with few anions or none in our tests, it missed measured formation enthalpies by 0.05 eV per atom and volumes by 1.5% on average. Its competing phases and elements may have used any of our builds. Put on one zero, their energies agreed within 0.13 meV per atom in nine of ten, but about one magnetic run in fifty ended in another state."}, "notes": ["A learned potential took the relaxation's first steps, and DFT finished it. No distortion of lower symmetry was looked for, except any that an order of spins or orbitals brings, so the crystal may be unstable against one.", "The values with spin–orbit coupling rest on a further run, with no atom moved. All the others leave it out.", "The hull is built from a list of measured and predicted phases of these elements, in the same method. Most of those were relaxed by a learned potential and then loosely by DFT, which in a few left the potential's cell as it was.", "In our tests the cohesive energies of 22 transition metals missed by 0.4 eV per atom on average, and a compound carries its elements' errors in proportion.", "The states at the Fermi level are averaged over about 0.1 eV.", "The formation energy is relative to double hcp La, ferromagnetic fcc Ni and grey Sn.", "Our list of phases has no other structure of this formula, so none was compared.", "r²SCAN puts grey tin, the reference for Sn, about 0.1 eV per atom too far below white tin, the metal (against the real difference in Mehl et al., arXiv:2010.07168). So a metal's formation energy can be about 0.1 eV too high for each Sn atom, as our fit to measured intermetallics also finds, with a wide scatter. That changes its energy above the hull only where elemental Sn is a competing phase."], "structure": {"cell": {"a": 9.812, "c": 4.119}, "sites": [["La", "6h", 0.3684, 0.0577, 0.25], ["Ni", "6h", 0.0171, 0.8662, 0.25], ["Sn", "2c", "1/3", "2/3", 0.25]], "relaxed_in": "r²SCAN", "before_relaxation": {"source": "a calculated one from the Alexandria database", "space_group": "P6_3/m", "cell": {"a": 9.796, "c": 4.15}, "sites": [["La", "6h", 0.3723, 0.0597, 0.25], ["Ni", "6h", 0.0186, 0.8648, 0.25], ["Sn", "2c", "1/3", "2/3", 0.25]]}}, "values": {"formation_energy_eV_per_atom": -0.466, "energy_above_hull_meV_per_atom": 34, "cohesive_energy_eV_per_atom": 4.61, "band_gap_eV": 0.0, "states_at_fermi_level_per_eV_per_atom": 0.6, "unenhanced_sommerfeld_coefficient_mJ_per_K2_per_mol_of_atoms": 1.41, "density_g_per_cm3": 6.88, "volume_Å3_per_atom": 24.53, "magnetic_order": "none", "formation_energy_with_spin_orbit_eV_per_atom": -0.469, "band_gap_with_spin_orbit_eV": 0.0, "states_at_fermi_level_with_spin_orbit_per_eV_per_atom": 0.6, "dimensions_of_bonding": 3, "is_polar": false, "nearest_neighbours_Å": {"Ni–Ni": 2.43, "La–Ni": 2.85, "La–Sn": 3.49}, "neighbours": {"La": "4 Ni (2 at 2.85, 1 at 2.87 and 1 at 2.99 Å), 3 Sn (2 at 3.49 and 1 at 3.68 Å) and 6 La (2 at 3.89 and 4 at 3.95 Å)", "Ni": "6 Ni (2 at 2.43 and 4 at 2.49 Å) and 4 La (2 at 2.85, 1 at 2.87 and 1 at 2.99 Å)", "Sn": "9 La (6 at 3.49 and 3 at 3.68 Å)"}, "lowest_mixture_of_other_formulas": [{"formula": "La2NiSn", "space_group": "Pnma", "share_of_atoms": 0.571, "formation_energy_eV_per_atom": -0.668, "structure_is_by_analogy": true}, {"formula": "La7Ni16", "space_group": "I-42m", "share_of_atoms": 0.365, "formation_energy_eV_per_atom": -0.278, "structure_is_from": "the Materials Project"}, {"formula": "LaNi", "space_group": "Cmcm", "share_of_atoms": 0.064, "formation_energy_eV_per_atom": -0.264, "structure_is_from": "the Materials Project"}], "energy_above_that_mixture_meV_per_atom": 34}, "notes_on_the_results": {"notes": ["The relaxed crystal is itself among the listed phases, one from Alexandria.", "No lower state came from starting with parallel or opposed spins. The first, coarse run had moments, which died in the relaxation."]}, "run_times": {"relaxation_and_ground_state": ["The learned potential PET-OMat, first guess at the structure, which DFT may not use (14 atoms): 9 s on 4 vCPUs (AMD EPYC).", "r²SCAN single point, 10 runs (14 atoms): from 20 s (144 k-points, light settings) to 75 s (144 k-points, spin-polarised, light settings) on 4 vCPUs, summing to 7.7 min.", "r²SCAN single point, 2 runs (28 atoms, spin-polarised, light settings): 4 s (80 k-points) and 4 s (72 k-points) on one H100 GPU.", "r²SCAN relaxation, 3 runs (14 atoms): from 14 s (300 k-points, 4 steps) to 28 s (144 k-points, spin-polarised, 6 steps) on 16 vCPUs (AMD EPYC), summing to 63 s.", "r²SCAN single point with band energies (14 atoms, 160 k-points, bands at 109 k-points): 2.5 min on 4 vCPUs (Intel Xeon Platinum 8124M).", "r²SCAN single point with density of states (14 atoms, 63 k-points, 504-point k-mesh for the density of states): 59 s on 4 vCPUs (Intel Xeon Platinum 8375C).", "r²SCAN+SOC single point with density of states (14 atoms, 63 k-points, 504-point k-mesh for the density of states): 3.5 min on 4 vCPUs (Intel Xeon Platinum 8488C).", "Together these used 76 vCPU-minutes and 8 s of an H100."]}}